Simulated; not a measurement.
{"material": "amorphous SiO₂/largely crystalline HfO₂ with an oxide layer of 50% Lu and 50% Ti", "family": "dipole layers between amorphous silica and largely crystalline hafnia", "design": {"dopant": "Lu", "codopant": "Ti", "share": 50}, "added_cations_1e14_per_cm2": {"Lu": 3.63, "Ti": 3.63}, "method": "Learned potentials made this structure. NEP89 quenched the two films, and PET-MAD relaxed them, and then, with every mass set to 25 u, melted the middle of the stack at 5000 K, held it at 3200 K for 4.5 ps, cooled it to 1400 K in 9 ps and then to 100 K, and relaxed it. r²SCAN at 500 eV (PAW, Γ point, dipole correction) then relaxed it for up to 12 steps, towards 0.12 eV/Å. Atoms tagged 0 stayed where the potentials put them, and those tagged 2 moved as one body. The undoped stacks' and crystalline oxides' values were calculated beforehand in the DFT code, with the same PAW files. A threshold shift is the vacuum step of a blank, which is the same stack with a layer of HfO₂, less this stack's.", "check_against_measurements": "This method missed its check: for six elements, differences between mean shifts were 0.32 V off, where 0.25 was allowed and predicting no change gives 0.44. That supports a large change's direction, and not its size. The other quantities are unchecked. No measured shift was compared for Lu. Measured with Ti alone, in other stacks: about +0.25 V for 1 nm of its oxide (Maeng et al., Applied Physics Letters 96, 082905, 2010).", "limits": "There is no silicon channel, gate metal or fixed charge, and the layer was put at the interface by hand. The potentials have no explicit long-range electrostatics. PET-MAD's energies favour large dipoles more than r²SCAN's do, so it probably exaggerates differences between layers. The slab's free faces can set its gap. The melt's height is fixed by an assumed volume for each oxide, which the added thickness mostly repeats.", "note": "This is one small glass. Its step scatters from glass to glass by 0.6 to 1.2 V, depending on the layer, so only the mean of many is a prediction. A state's shares are as the DFT code divides it among the atoms, and another division would give other shares.", "zero_of_the_shifts": "The blank only adds HfO₂ to HfO₂, which should shift nothing, yet its vacuum step lies 0.26 ± 0.05 V from that of the stack with no layer, for an unknown cause. So the zero of these shifts is unsure by about that much, and those from the blank were mostly more negative than the measured ones. This layer's mean shift is negative from the blank and positive from the stack with no layer, so the calculation doesn't show which way it moves a threshold.", "threshold_shift_of_all_cells_V": {"mean": -0.128, "standard_error": 0.069, "cells": 127, "mean_from_the_stack_with_no_layer": 0.135}, "r2SCAN": {"vacuum_step_hafnia_less_silica_eV": -2.825, "slab_gap_eV": 2.372, "highest_filled_state_shares": {"O": 0.93, "Si": 0.03, "Hf": 0.0, "Lu": 0.04, "Ti": 0.0}, "lowest_empty_state_shares": {"O": 0.19, "Si": 0.0, "Hf": 0.03, "Lu": 0.0, "Ti": 0.78}, "threshold_shift_V": 0.964, "largest_force_left_eV_per_angstrom": 0.091, "dopants": {"Lu": {"effective_coordination_number": 4.25, "oxygen_bond_angstrom": 2.145, "share_of_its_oxygens_on_Si": 0.67, "share_of_its_oxygens_on_Hf": 0.2}, "Ti": {"effective_coordination_number": 4.33, "oxygen_bond_angstrom": 1.872, "share_of_its_oxygens_on_Si": 0.11, "share_of_its_oxygens_on_Hf": 0.78}}, "Si_O_Si_bridges": 41, "oxygens_on_one_Si": 14, "O_O_bonds": 0}, "structure_from_the_learned_potentials": {"cell_angstrom": [10.5, 10.5, 29.0], "elements": "O O O O Si O Si O O O O O Si O O Si Si Si O Si Si O O O Si O Si O O Si O O O Si O O O O O Si Si O O Si O O O O O Si Si O O O O O O Si Si O Si O O O Si Si O O Si O O Si O Hf Hf O O O O O O O O O O O O Hf O O Hf Hf O O O Hf Hf O O Hf O Hf Hf O Hf Hf Hf Hf O O Hf O Hf O O O O O O O O O O Hf O O O O Hf Hf Hf Hf O O O O Hf O Hf O O Hf O O Lu Ti Ti Ti O Lu O Lu O O O O O O O O Ti O O Lu O O", "tags": "0100111100100001010001101111000100100000111011001000101111110001101011012121122222111221122212221112111211211122221211112111212221121222222121111111111111111111111111", "positions_angstrom": [[7.958, 3.794, 7.824], [6.011, 8.44, 10.199], [5.118, 6.359, 5.524], [9.864, 5.05, 6.273], [2.907, 9.662, 9.772], [0.806, 2.805, 9.951], [3.27, 4.528, 11.262], [5.872, 0.163, 12.277], [9.252, 0.925, 7.975], [0.346, 1.408, 5.842], [4.779, 4.106, 11.782], [6.62, 9.999, 7.838], [1.799, 3.466, 8.786], [5.679, 4.941, 7.613], [5.818, 0.955, 5.665], [4.606, 8.461, 14.411], [1.825, 1.175, 6.52], [7.315, 10.323, 11.687], [1.164, 7.209, 6.731], [4.845, 2.131, 6.216], [5.746, 4.946, 5.98], [6.504, 3.901, 9.915], [7.469, 4.051, 12.45], [1.703, 10.051, 6.526], [3.118, 6.499, 16.226], [4.201, 7.66, 13.086], [6.984, 7.467, 11.019], [6.253, 6.182, 11.656], [5.318, 7.782, 7.854], [0.31, 5.913, 7.305], [3.46, 8.271, 6.179], [0.193, 0.358, 16.057], [8.858, 8.914, 9.004], [5.643, 9.071, 8.787], [2.946, 8.754, 11.088], [2.117, 8.838, 8.604], [7.311, 4.863, 5.515], [4.976, 3.59, 5.464], [1.847, 2.175, 7.808], [2.095, 8.552, 7.006], [9.393, 7.488, 9.578], [1.562, 7.458, 13.005], [7.632, 0.319, 10.174], [9.296, 1.217, 6.346], [7.744, 8.64, 11.928], [3.073, 3.947, 9.709], [4.357, 10.012, 9.105], [9.771, 6.56, 8.33], [8.062, 6.714, 10.108], [6.4, 3.652, 8.297], [5.002, 7.804, 6.254], [8.697, 2.614, 5.77], [10.363, 7.647, 10.823], [8.28, 0.032, 5.796], [10.202, 0.343, 10.277], [8.262, 0.622, 12.746], [3.15, 6.154, 11.198], [8.98, 0.01, 9.291], [8.574, 4.311, 13.616], [3.542, 9.699, 14.62], [6.719, 10.214, 6.201], [3.318, 1.574, 5.942], [5.481, 2.404, 7.726], [0.921, 1.363, 12.286], [0.936, 1.341, 10.687], [8.514, 4.124, 6.328], [2.263, 0.592, 10.11], [6.064, 8.851, 5.576], [6.275, 4.553, 11.398], [9.453, 9.392, 14.281], [1.253, 4.799, 8.037], [2.894, 7.486, 12.1], [6.062, 2.361, 21.713], [3.473, 9.41, 19.318], [7.527, 2.359, 23.105], [7.36, 0.616, 19.518], [4.842, 2.462, 18.131], [0.809, 5.861, 21.716], [0.809, 9.366, 21.712], [0.812, 2.364, 21.722], [8.785, 9.374, 21.515], [3.573, 7.615, 23.471], [6.598, 5.541, 18.165], [10.28, 9.355, 18.042], [9.841, 3.308, 13.684], [6.379, 4.107, 23.535], [3.536, 9.376, 21.516], [5.764, 7.396, 17.61], [7.328, 2.642, 17.681], [3.571, 4.113, 23.482], [4.949, 7.61, 22.006], [7.531, 5.858, 23.104], [7.888, 9.959, 17.296], [1.134, 7.614, 23.524], [8.787, 2.362, 21.523], [4.943, 0.612, 22.005], [5.964, 0.665, 17.963], [4.593, 7.539, 19.797], [9.931, 0.643, 19.838], [10.193, 0.614, 22.007], [2.078, 7.86, 19.34], [3.097, 5.966, 19.476], [0.837, 0.677, 18.09], [6.384, 7.609, 23.531], [8.615, 9.415, 19.299], [3.252, 2.346, 19.44], [7.532, 9.363, 23.101], [0.603, 3.978, 18.22], [4.715, 0.584, 19.78], [2.179, 4.058, 19.75], [2.281, 5.861, 23.101], [6.058, 9.361, 21.716], [2.28, 2.363, 23.11], [8.819, 4.113, 23.478], [9.413, 5.87, 17.904], [1.127, 0.611, 23.534], [9.891, 4.018, 19.832], [1.532, 5.699, 18.116], [1.874, 2.447, 17.856], [4.667, 4.278, 19.873], [8.818, 0.611, 23.48], [4.038, 6.089, 17.624], [9.766, 7.559, 19.835], [8.246, 6.01, 19.513], [6.376, 0.612, 23.53], [5.096, 9.313, 17.919], [3.569, 0.614, 23.478], [1.131, 4.115, 23.536], [10.196, 7.614, 22.003], [8.566, 2.273, 19.485], [0.558, 7.432, 17.928], [10.195, 4.111, 22.01], [7.311, 7.795, 19.102], [8.786, 5.864, 21.519], [8.823, 7.615, 23.472], [3.539, 5.859, 21.519], [2.28, 9.366, 23.1], [3.536, 2.366, 21.524], [4.943, 4.108, 22.01], [5.206, 0.937, 16.003], [6.06, 5.857, 21.719], [8.752, 6.056, 15.924], [2.68, 10.366, 17.401], [10.182, 4.096, 16.271], [1.637, 3.734, 14.263], [3.35, 0.577, 15.765], [6.021, 3.914, 18.673], [9.403, 9.575, 16.09], [7.182, 7.089, 16.25], [10.046, 1.02, 13.754], [7.355, 3.962, 19.909], [6.524, 0.461, 14.252], [2.265, 3.994, 12.378], [9.802, 2.203, 17.854], [4.456, 7.368, 15.683], [9.091, 5.903, 13.796], [6.098, 8.997, 14.568], [2.613, 5.243, 15.401], [2.039, 7.636, 16.58], [2.147, 0.576, 19.703], [8.674, 2.838, 16.3], [2.447, 1.901, 15.016], [8.357, 1.425, 15.32], [10.048, 7.747, 12.861], [9.92, 7.681, 16.135], [7.835, 4.21, 15.157]]}, "structure_after_r2SCAN": {"cell_angstrom": [10.5, 10.5, 29.0], "elements": "O O O O Si O Si O O O O O Si O O Si Si Si O Si Si O O O Si O Si O O Si O O O Si O O O O O Si Si O O Si O O O O O Si Si O O O O O O Si Si O Si O O O Si Si O O Si O O Si O Hf Hf O O O O O O O O O O O O Hf O O Hf Hf O O O Hf Hf O O Hf O Hf Hf O Hf Hf Hf Hf O O Hf O Hf O O O O O O O O O O Hf O O O O Hf Hf Hf Hf O O O O Hf O Hf O O Hf O O Lu Ti Ti Ti O Lu O Lu O O O O O O O O Ti O O Lu O O", "tags": "0100111100100001010001101111000100100000111011001000101111110001101011012121122222111221122212221112111211211122221211112111212221121222222121111111111111111111111111", "positions_angstrom": [[7.958, 3.794, 7.824], [6.007, 8.412, 10.191], [5.118, 6.359, 5.524], [9.864, 5.05, 6.273], [2.903, 9.672, 9.758], [0.797, 2.819, 9.95], [3.258, 4.531, 11.194], [5.782, 0.048, 12.183], [9.252, 0.925, 7.975], [0.346, 1.408, 5.842], [4.733, 4.082, 11.784], [6.62, 9.999, 7.838], [1.799, 3.466, 8.786], [5.679, 4.941, 7.613], [5.818, 0.955, 5.665], [4.55, 8.4, 14.308], [1.825, 1.175, 6.52], [7.251, 10.241, 11.631], [1.164, 7.209, 6.731], [4.845, 2.131, 6.216], [5.746, 4.946, 5.98], [6.466, 3.877, 9.904], [7.401, 3.938, 12.379], [1.703, 10.051, 6.526], [2.996, 6.394, 16.058], [4.233, 7.595, 12.97], [6.97, 7.424, 10.998], [6.252, 6.137, 11.644], [5.318, 7.782, 7.854], [0.31, 5.913, 7.305], [3.46, 8.271, 6.179], [0.062, 0.249, 15.936], [8.858, 8.914, 9.004], [5.643, 9.071, 8.787], [2.914, 8.77, 11.082], [2.117, 8.838, 8.604], [7.311, 4.863, 5.515], [4.976, 3.59, 5.464], [1.847, 2.175, 7.808], [2.095, 8.552, 7.006], [9.389, 7.488, 9.564], [1.598, 7.372, 12.968], [7.609, 0.292, 10.152], [9.296, 1.217, 6.346], [7.724, 8.593, 11.911], [3.101, 3.915, 9.668], [4.357, 10.012, 9.105], [9.771, 6.56, 8.33], [8.072, 6.695, 10.103], [6.4, 3.652, 8.297], [5.002, 7.804, 6.254], [8.697, 2.614, 5.77], [10.378, 7.654, 10.796], [8.28, 0.032, 5.796], [10.176, 0.365, 10.3], [8.14, 0.585, 12.707], [3.16, 6.151, 11.079], [8.974, 0.013, 9.285], [8.499, 4.196, 13.522], [3.447, 9.606, 14.486], [6.719, 10.214, 6.201], [3.318, 1.574, 5.942], [5.481, 2.404, 7.726], [0.923, 1.399, 12.286], [0.928, 1.355, 10.676], [8.514, 4.124, 6.328], [2.248, 0.599, 10.105], [6.064, 8.851, 5.576], [6.223, 4.52, 11.367], [9.418, 9.291, 14.146], [1.253, 4.799, 8.037], [2.9, 7.453, 12.016], [5.853, 2.236, 21.569], [3.303, 9.289, 19.172], [7.318, 2.234, 22.962], [7.192, 0.497, 19.382], [4.697, 2.332, 18.028], [0.6, 5.737, 21.572], [0.6, 9.241, 21.569], [0.603, 2.24, 21.578], [8.576, 9.25, 21.371], [3.364, 7.49, 23.328], [6.427, 5.44, 18.056], [10.118, 9.234, 17.904], [9.742, 3.171, 13.606], [6.17, 3.982, 23.391], [3.327, 9.251, 21.372], [5.629, 7.28, 17.434], [7.182, 2.548, 17.544], [3.362, 3.988, 23.338], [4.74, 7.485, 21.862], [7.322, 5.733, 22.96], [7.731, 9.831, 17.172], [0.925, 7.489, 23.381], [8.578, 2.237, 21.379], [4.734, 0.487, 21.861], [5.799, 0.52, 17.832], [4.41, 7.418, 19.682], [9.754, 0.529, 19.702], [9.984, 0.49, 21.864], [1.914, 7.75, 19.18], [2.938, 5.853, 19.321], [0.675, 0.552, 17.958], [6.175, 7.484, 23.387], [8.445, 9.292, 19.147], [3.082, 2.222, 19.295], [7.322, 9.238, 22.958], [0.451, 3.86, 18.096], [4.538, 0.456, 19.649], [2.004, 3.935, 19.612], [2.072, 5.737, 22.958], [5.85, 9.236, 21.572], [2.071, 2.238, 22.966], [8.61, 3.988, 23.335], [9.262, 5.765, 17.773], [0.918, 0.487, 23.39], [9.701, 3.905, 19.692], [1.37, 5.585, 17.99], [1.711, 2.317, 17.732], [4.485, 4.163, 19.729], [8.609, 0.486, 23.336], [3.885, 5.992, 17.474], [9.587, 7.438, 19.707], [8.083, 5.895, 19.364], [6.167, 0.487, 23.387], [4.942, 9.182, 17.794], [3.36, 0.49, 23.334], [0.922, 3.991, 23.393], [9.987, 7.49, 21.859], [8.39, 2.151, 19.338], [0.416, 7.318, 17.766], [9.986, 3.986, 21.867], [7.151, 7.683, 18.949], [8.577, 5.739, 21.375], [8.614, 7.491, 23.328], [3.33, 5.734, 21.375], [2.071, 9.241, 22.956], [3.327, 2.242, 21.38], [4.734, 3.983, 21.866], [5.046, 0.849, 15.907], [5.851, 5.732, 21.576], [8.632, 5.929, 15.802], [2.529, 10.233, 17.282], [10.049, 4.003, 16.158], [1.524, 3.608, 14.1], [3.208, 0.458, 15.651], [5.852, 3.799, 18.536], [9.266, 9.46, 15.941], [7.044, 6.932, 16.099], [9.962, 0.909, 13.645], [7.164, 3.832, 19.782], [6.363, 0.455, 14.134], [2.196, 4.029, 12.267], [9.65, 2.084, 17.724], [4.331, 7.288, 15.551], [9.061, 5.758, 13.695], [6.014, 8.98, 14.551], [2.52, 5.113, 15.26], [1.882, 7.499, 16.412], [1.975, 0.449, 19.572], [8.542, 2.723, 16.18], [2.318, 1.79, 14.915], [8.235, 1.291, 15.23], [10.069, 7.608, 12.817], [9.773, 7.57, 15.98], [7.72, 4.095, 15.035]]}, "run_times": ["melt and quench of 2 cells with the learned potential PET-MAD, 64 runs (166 atoms): 2,174 to 5,168 s each on 4 vCPUs (AMD EPYC, Intel Xeon).", "r²SCAN relaxation, 128 runs (166 atoms): 127 to 1,199 s each on 16 vCPUs (AMD EPYC, Intel Xeon).", "HSE06 single point, 3 runs (166 atoms): 508 to 997 s each on 16 vCPUs (AMD EPYC, Intel Xeon)."]}